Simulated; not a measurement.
{"formula": "MnFe2O4", "space_group": "Fd-3m", "property": "relaxed structure and ground state", "method": {"name": "r²SCAN", "program": "VASP 6.6.1", "in_general": "The crystal is relaxed with density functional theory in VASP, a plane-wave PAW code, using r²SCAN, a meta-GGA functional, with spin. DFT starts from a learned potential's guess (PET-MAD or PET-OMat) where that lies near the starting structure, and from the starting structure too where the guess goes far. A few collinear magnetic orders are tried wherever a moment survives, and the relaxation keeps the starting symmetry unless such an order lowers it. All this is at 0 K, for perfectly ordered crystals, without zero-point energy, spin–orbit coupling, a Hubbard U or long-range dispersion forces. VASP gives the energies, forces and stresses, and our own optimiser moves the atoms and the cell, with the stress corrected for the finite cutoff.", "caveats": ["The ground state's runs didn't search the filling of the open d or f shell, so a state of lower energy, perhaps with a gap, may have been missed.", "It is calculated as a normal spinel, with all the Mn on the tetrahedral sites. Real samples are partly inverted."]}, "values": {"volume_Å3_per_atom": 10.8, "density_g_per_cm3": 5.07, "formation_energy_eV_per_atom": -1.8, "cohesive_energy_eV_per_atom": 5.2, "band_gap_eV": 0.0, "magnetic_order": "ferrimagnetic", "net_spin_moment_μB_per_formula_unit": 5.0, "largest_atomic_spin_moment_μB": 3.87}, "structure": {"origin_choice": 2, "cell": {"a": 8.456}, "sites": [["Mn", "8a", 0.125, 0.125, 0.125], ["Fe", "16d", 0.5, 0.5, 0.5], ["O", "32e", 0.2592, 0.2592, 0.2592]], "relaxed_in": "r²SCAN", "starting_structure": "a measured one from the Crystallography Open Database", "before_relaxation": {"space_group": "Fd-3m", "origin_choice": 2, "cell": {"a": 8.498}, "sites": [["Mn", "8a", 0.125, 0.125, 0.125], ["Fe", "16d", 0.5, 0.5, 0.5], ["O", "32e", 0.2639, 0.2639, 0.2639]]}}, "measured": ["The calculation began from the structure of COD 1528316 (Antic et al., The Journal of Physical Chemistry B, 2004)."], "notes_on_the_results": {"notes": ["Relaxed MnFe₂O₄: space group Fd-3m, 14 atoms in the primitive cell, 10.80 Å³ per atom, 5.07 g/cm³", "Neighbours: Mn has 4 O at 1.97 Å [MnO₄ tetrahedron]. Fe has 6 O at 2.04 Å [FeO₆ octahedron, angles 86 to 94°]. O has 1 Mn at 1.97 Å and 3 Fe at 2.04 Å. The shortest Fe–Fe distance is 2.99 Å, Mn–Fe 3.51 Å and Mn–Mn 3.66 Å.", "Formation energy: −1.800 eV per atom, from antiferromagnetic δ-Mn (space group Im-3m, lower in r²SCAN than its usual form), ferromagnetic bcc Fe (space group Im-3m) and O₂ molecules.", "Cohesive energy: 5.20 eV per atom, from free atoms. The elements' own are Mn 3.23, Fe 4.66, O 2.81.", "Magnetism: ferrimagnetic, with a net moment of 5.00 μB per formula unit (μ₀M = 0.771 T). Spins are parallel out to 2.99 Å, and opposed in all of the Fe–Mn pairs at 3.51 Å and in none of the Mn–Mn pairs at 3.66 Å. The moments within atomic spheres, whose radii are about 0.4 of each atom's shortest bond and so grow with it, are Mn −3.69, Fe 3.87, O 0.26 μB.", "This is the lowest state found from ten collinear starts. On the structure relaxed from parallel spins, rougher runs with fewer k-points give the states these energies in meV per Mn or Fe atom, by the share of pairs that are opposed: this order (none of Fe–Fe at 3.03 Å, all of Fe–Mn at 3.55 Å and none of Mn–Mn at 3.71 Å), −243; half of Fe–Fe at 3.03 Å, 3/4 of Fe–Mn at 3.55 Å and none of Mn–Mn at 3.71 Å, −199; 2/3 of Fe–Fe at 3.03 Å, half of Fe–Mn at 3.55 Å and half of Mn–Mn at 3.71 Å, −160; parallel, 0. With each relaxed and with the full k-points, this state lies 286 meV per Mn or Fe atom below parallel spins. The list leaves out further states, from −156 up.", "Band gap (r²SCAN): none, or under 0.05 eV, as the valence and conduction bands touch or nearly do. The density of states at the Fermi level, averaged over about 0.1 eV, is 0.03 per eV per atom. Its spin polarisation is 100%, in favour of the minority spin. It is a half-metal: the majority spin has a gap of 3.92 eV, with the Fermi level 0.85 eV above the gap's lower edge."]}, "run_times": {"this_calculation": ["VASP, r²SCAN single point, 13 runs (14 atoms, spin-polarised): from 4.4 min (3×3×3 k-mesh, light settings) to 20 min (7×7×7 k-mesh) on 4 vCPUs (AMD EPYC), summing to 2.4 h.", "VASP, r²SCAN single point, 2 runs (28 atoms, spin-polarised, light settings): 8.0 min (64 k-points) and 10 min (54 k-points) on 16 vCPUs.", "The learned potential PET-OMat, finite-difference Hessian to precondition DFT's relaxation, 3 runs (14 atoms): 9 to 13 s each on 4 vCPUs, summing to 32 s.", "VASP, r²SCAN relaxation, 3 runs (14 atoms, spin-polarised): from 8.7 min (4×4×4 k-mesh, 4 steps) to 23 min (5×5×5 k-mesh, 11 steps) on 16 vCPUs, summing to 42 min.", "VASP, r²SCAN single point with band energies (14 atoms, 7×7×7 k-mesh, bands at 168 k-points, spin-polarised): 23 min on 16 vCPUs (AMD EPYC).", "Together these used 32 vCPU-hours."]}}